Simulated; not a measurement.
{"formula": "Rb2MnTeO6", "space_group": "P-31c", "property": "magnetic ground state among collinear orders", "method": {"name": "r²SCAN+U (U = 1.7 eV on Mn)", "program": "dft", "known_error": "On oxides and halides with a U in our tests, it told rightly whether a magnet has a net moment or is an antiferromagnet in 158 of 184, missed measured ordered moments by 0.3 μB on average, and gave an order to 10 of 11 that really have none. Its competing phases and elements may have used any of our builds. Put on one zero, their energies agreed within 0.13 meV per atom in nine of ten, but about one magnetic run in fifty ended in another state."}, "notes": ["The moments are spins alone, and a site's is that within a sphere whose radius is about 0.4 of its atom's shortest bond.", "The values with spin–orbit coupling rest on a further run, with no atom moved and the spins started along c. All the others leave it out.", "In our tests on oxides, the gap in r²SCAN with a U missed measured ones by 0.5 eV on average, and was about as often too wide as too narrow.", "The nearest spins form triangles, whose three spins can't all be opposed. So a non-collinear order, which this search leaves out, may be lower."], "caution": "Some of these results are doubtful; see the notes after them.", "structure": {"cell": {"a": 5.243, "c": 12.907}, "sites": [["Rb", "4f", "1/3", "2/3", 0.5397], ["Mn", "2c", "1/3", "2/3", 0.25], ["Te", "2a", 0, 0, 0.25], ["O", "12i", 0.0665, 0.3354, 0.1654]], "relaxed_in": "r²SCAN+U (U = 1.7 eV on Mn)", "starting_structure": "a guess, made by putting other elements into another crystal's structure, and relaxing or resizing it with learned potentials"}, "values": {"magnetic_order": "antiferromagnetic", "kind_of_order_is_decided_in_this_method": true, "net_moment_μB_per_formula_unit": 0.0, "site_moments_μB": {"Mn": [2.69, -2.69]}, "with_spin_orbit": {"sizes_of_spin_moments_μB": {"Mn": 2.69}}, "without_it_on_the_same_k_points": {"sizes_of_spin_moments_μB": {"Mn": 2.69}}, "list_of_orders": [{"order": "the ground state's order (spins opposed in 2/3 of the Mn–Mn pairs at 5.24 Å and 2/3 at 7.13 Å)", "energy_meV_per_magnetic_atom": -1.0}, {"order": "spins opposed in 2/3 of the Mn–Mn pairs at 5.24 Å and half at 7.13 Å", "energy_meV_per_magnetic_atom": -1.0}, {"order": "spins opposed in 2/3 of the Mn–Mn pairs at 5.24 Å and 1/3 at 7.13 Å", "energy_meV_per_magnetic_atom": -1.0}, {"order": "spins opposed in none of the Mn–Mn pairs at 5.24 Å and all at 7.13 Å", "energy_meV_per_magnetic_atom": 0.0}, {"order": "parallel spins", "energy_meV_per_magnetic_atom": 0}]}, "ground_state": {"method": "r²SCAN+U", "program": "dft", "energy_above_hull_meV_per_atom": 0}, "notes_on_the_results": {"notes": ["By their coarse meshes of k-points, the list's energies can be several meV off.", "Spins are opposed in 2/3 of the Mn–Mn pairs at 5.24 Å and in 2/3 at 7.13 Å. The spins form alternating (110) layers, 2.6 Å apart.", "This is the lowest state found from seven collinear starts. The list's distances and energies, per Mn, are from rougher runs with fewer k-points, on the structure relaxed from parallel spins. With the full k-points, and relaxed only where that promised a gain, this state lies 1.0 meV per Mn below parallel spins. Relaxing this order promised next to no gain, so its structure is the one to which the parallel start relaxed. The list leaves out further states, from 0.0 up."]}}